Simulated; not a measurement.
{"formula": "CuCo3(PO4)4", "space_group": "Pm", "property": "relaxed structure and formation energy", "method": {"name": "r²SCAN+U (U = 2.3 eV on Co)", "program": "dft", "known_error": "On oxides and halides with a U in our tests, it missed measured formation enthalpies by 0.03 eV per atom and volumes by 1% on average. Its competing phases and elements may have used any of our builds. Put on one zero, their energies agreed within 0.13 meV per atom in nine of ten, but about one magnetic run in fifty ended in another state."}, "notes": ["A learned potential took the relaxation's first steps, and DFT finished it. No distortion of lower symmetry was looked for, except any that an order of spins or orbitals brings, so the crystal may be unstable against one.", "The hull is built from a list of measured and predicted phases of these elements, in the same method. Most of those were relaxed by a learned potential and then loosely by DFT, which in a few left the potential's cell as it was.", "The energies of the metals with a U, and of O₂, F₂ and Cl₂, each have a shift that is fitted to measured formation enthalpies.", "A label such as Co1 counts that element's sites, in the structure's order.", "The formation energy is relative to fcc Cu, Co's fitted energy, black P (measured enthalpies usually start from red P or else from white P, which lies higher) and O₂'s fitted energy.", "r²SCAN binds monovalent Cu in oxides too weakly against divalent Cu and the metal, by about 0.1 eV for each Cu atom in our test against measurement. So it makes Cu₂O unstable against CuO and Cu, though the real one is stable.", "Its gap is called direct or indirect in the zone of the magnetic cell, which is twice as large as the crystal's primitive cell and folds its bands.", "In our tests on oxides, the gap in r²SCAN with a U missed measured ones by 0.5 eV on average, and was about as often too wide as too narrow.", "r²SCAN+U can choose the wrong magnetic order, or give one to a crystal that really has none."], "caution": "Some of these results are doubtful; see the notes after them.", "structure": {"cell": {"a": 4.824, "b": 5.85, "c": 9.726, "beta": 92.45}, "sites": [["Cu", "1a", 0.0808, 0, -0.0226], ["Co", "1a", 0.3991, 0, 0.5071], ["Co", "1b", 0.5084, 0.5, 0.0693], ["Co", "1b", 0.8997, 0.5, 0.5495], ["P", "1a", 0.5435, 0, 0.1831], ["P", "1a", 0.8569, 0, 0.6797], ["P", "1b", 0.0253, 0.5, 0.877], ["P", "1b", 0.3243, 0.5, 0.376], ["O", "1a", 0.1669, 0, 0.6558], ["O", "1a", 0.2273, 0, 0.1507], ["O", "1a", 0.578, 0, 0.3406], ["O", "1a", 0.8235, 0, 0.8361], ["O", "1b", 0.0852, 0.5, 0.7239], ["O", "1b", 0.2641, 0.5, 0.2223], ["O", "1b", 0.6399, 0.5, 0.4044], ["O", "1b", 0.7205, 0.5, 0.9006], ["O", "2c", 0.1919, 0.3018, 0.9516], ["O", "2c", 0.1825, 0.2953, 0.4479], ["O", "2c", 0.6768, 0.213, 0.1206], ["O", "2c", 0.6973, 0.204, 0.6121]], "relaxed_in": "r²SCAN+U (U = 2.3 eV on Co)", "before_relaxation": {"source": "a calculated one from the Materials Project", "space_group": "Pm", "cell": {"a": 4.788, "b": 5.828, "c": 9.834, "beta": 90.24}, "sites": [["Cu", "1a", 0, 0, 0], ["Co", "1a", 0.3874, 0, 0.5008], ["Co", "1b", 0.4982, 0.5, 0.0612], ["Co", "1b", 0.8836, 0.5, 0.5596], ["P", "1a", 0.5178, 0, 0.183], ["P", "1a", 0.8569, 0, 0.6867], ["P", "1b", 0.0289, 0.5, 0.8786], ["P", "1b", 0.352, 0.5, 0.3732], ["O", "1a", 0.1725, 0, 0.6681], ["O", "1a", 0.1971, 0, 0.1694], ["O", "1a", 0.5995, 0, 0.3342], ["O", "1a", 0.7763, 0, 0.8375], ["O", "1b", 0.0978, 0.5, 0.7264], ["O", "1b", 0.2709, 0.5, 0.2223], ["O", "1b", 0.6683, 0.5, 0.3925], ["O", "1b", 0.7106, 0.5, 0.8959], ["O", "2c", 0.1827, 0.2964, 0.9522], ["O", "2c", 0.2063, 0.2935, 0.4501], ["O", "2c", 0.6603, 0.208, 0.1089], ["O", "2c", 0.7065, 0.2045, 0.6096]]}}, "values": {"formation_energy_eV_per_atom": -1.836, "energy_above_hull_meV_per_atom": 70, "band_gap_eV": 0.53, "gap_is_direct": false, "least_direct_gap_eV": 0.55, "density_g_per_cm3": 3.76, "volume_Å3_per_atom": 11.42, "magnetic_order": "antiferromagnetic", "kind_of_order_is_decided_in_this_method": false, "net_moment_μB_per_formula_unit": 0.0, "dimensions_of_bonding": 3, "is_polar": true, "nearest_neighbours_Å": {"P–O": 1.5, "Cu–O": 1.8, "Co–O": 1.85}, "neighbours": {"Cu": "4 O (1 at 1.80, 1 at 1.81 and 2 at 1.86 Å) [CuO₄, with angles of 91, 95, 142 and 160°]", "Co1, Co2 and Co3": "6 O at 1.85 to 2.20 Å [CoO₆ octahedron, uneven bonds, angles 64 to 122°]", "P1, P2, P3 and P4": "4 O at 1.50 to 1.57 Å", "O1, O3, O5, O6, O7, O8 and O11": "1 P at 1.50 to 1.54 Å and 1 Co at 1.85 to 1.97 Å (P–O–Co 129 to 146°)", "O2 and O4": "1 P at 1.54 Å and 1 Cu at 1.80 to 1.81 Å (P–O–Cu 122 to 131°)", "O9": "1 P at 1.57 Å, 1 Cu at 1.86 Å (P–O–Cu 128°) and 1 Co at 2.20 Å", "O10 and O12": "1 P at 1.55 to 1.56 Å and 2 Co at 2.09 to 2.10 Å"}, "shortest_distances_of_other_pairs_Å": {"Cu–Co": 3.67, "Co–Co": 3.8}, "lowest_mixture_of_other_formulas": [{"formula": "Co2P2O7", "space_group": "P2_1/c", "share_of_atoms": 0.458, "formation_energy_eV_per_atom": -2.133, "structure_is_from": "the Materials Project"}, {"formula": "CuCoP2O7", "space_group": "P2_1/c", "share_of_atoms": 0.458, "formation_energy_eV_per_atom": -2.027, "structure_is_by_analogy": true}, {"formula": "O2", "share_of_atoms": 0.083}], "energy_above_that_mixture_meV_per_atom": 70}, "notes_on_the_results": {"notes": ["The crystal's relaxation moved far from the starting structure.", "Through its 4 O, Cu shares corners with 2 Co and 4 P. Through their 6 O, Co1 and Co3 each share an edge with 1 P, and corners with 4 Co (Co–O–Co 130 to 132°) and 4 P. Through its 6 O, Co2 shares an edge with 1 P, and corners with 2 Cu and 4 P. Through its 4 O, each P shares an edge with 0 to 1 Co, and corners with 0 to 2 Cu and 2 to 4 Co.", "Without a learned potential's first steps, DFT ends in a similar structure, which isn't clearly lower.", "No other structure of this formula was found to lie lower.", "In its magnetic order, a distortion shifts atoms by up to 0.01 Å, which is averaged out in the structure that is given.", "Occupations of the d shells' natural orbitals, out of 1 for each spin, with U = 2.3 eV on Co: Co1, majority 1.00 × 3, 0.99 × 2 and minority 1.00, 0.31, 0.20, 0.19, 0.15; Co2, majority 1.00 × 2, 0.99 × 3 and minority 1.00, 0.34, 0.25, 0.14, 0.13; Co3, majority 1.00 × 3, 0.99 × 2 and minority 1.00, 0.31, 0.20, 0.18 × 2.", "The electrons with a U may settle in several states, and this is the lowest that a search found in this cell."]}, "run_times": {"relaxation_and_ground_state": ["The learned potential PET-OMat, first guess at the structure, which DFT may not use (24 atoms): 15 s on 4 vCPUs (AMD EPYC).", "r²SCAN+U single point, 7 runs (24 atoms): from 28 s (24 k-points, spin-polarised, light settings) to 55 s (36 k-points, spin-polarised) on 4 vCPUs (AMD EPYC), summing to 4.7 min.", "r²SCAN+U single point, 32 runs (spin-polarised): from 15 s (48 atoms, 12 k-points, light settings) to 92 s (48 atoms, 96 k-points) on 16 vCPUs (AMD EPYC), summing to 19 min.", "r²SCAN+U search for the lowest filling of the orbitals, 3 runs (24 atoms, 12 k-points, spin-polarised, light settings): 2.8 to 3.8 min each on 4 vCPUs (AMD EPYC), summing to 10 min.", "r²SCAN+U search for the lowest filling of the orbitals (48 atoms, 8 k-points, spin-polarised, light settings): 37 s on 16 vCPUs (AMD EPYC).", "r²SCAN+U relaxation, 10 runs: from 22 s (24 atoms, 168 k-points, 2 steps) to 4.6 min (48 atoms, 36 k-points, spin-polarised, 18 steps) on 16 vCPUs (AMD EPYC), summing to 21 min.", "r²SCAN+U single point, 33 runs (spin-polarised): from 54 s (24 atoms, 72 k-points, light settings) to 8.8 min (48 atoms, 36 k-points, light settings) on 16 vCPUs (AMD EPYC), summing to 2.5 h.", "r²SCAN+U single point, 3 runs (24 atoms, spin-polarised): from 3.2 min (24 k-points, light settings) to 7.8 min (36 k-points) on 4 vCPUs (AMD EPYC), summing to 18 min.", "r²SCAN+U relaxation (24 atoms, 72 k-points, spin-polarised, 8 steps): 11 min on 16 vCPUs (AMD EPYC).", "r²SCAN+U single point with band energies, 2 runs (48 atoms, 96 k-points, spin-polarised): 2.7 min (bands at 83 k-points) and 3.9 min (bands at 180 k-points) on 16 vCPUs (AMD EPYC).", "Together these used 58 vCPU-hours."]}}